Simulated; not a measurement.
{"series": "Cu(dmap)2* → Cu(dmap)* + dmap* (dmap is 1-dimethylamino-2-propoxide, C5H12NO), on the clean faces of conductors", "what_changes": "the face", "about": "These values are gathered from the members' own records, and the series may have further members that aren't given here. A pair of members is compared in the methods that have both. The methods disagree on it if two put it in opposite orders, each by more than any stated margin, and it's otherwise too close to tell if one is within that margin. Signs are counted likewise. A percentage is null where the mean size is within the margin. Agreement between methods doesn't show that they're right.", "quantities": [{"quantity": "the reaction's energy, in eV", "methods_and_checks": ["Plane-wave PAW DFT. rev-vdW-DF2 made the structures and vibrations, from starts that learned potentials proposed, and r²SCAN+rVV10, optB88-vdW and RPBE are single points on those structures. optB88-vdW is close kin to rev-vdW-DF2, so their agreement shows little, and RPBE has no dispersion, so it binds large fragments too weakly. A star marks what is adsorbed. Each fragment is alone in its cell on a clean face, where a film that grows is crowded and rough. Energies are electronic, with no zero-point energy unless they say so. Against 9 binding energies of H, O and small molecules on Ru, Rh and Ir, derived from measurements, the mean absolute error was 0.33 eV (29% of the mean size) in rev-vdW-DF2, 0.49 (43%) in r²SCAN+rVV10, 0.33 (29%) in optB88-vdW and 0.29 (25%) in RPBE. In rev-vdW-DF2, all of them were too strong. RPBE's error is mostly that of NH₃ and two alkanes, which it binds too weakly or not at all. In rev-vdW-DF2, 7 differences between them of over 0.2 eV (0.61 on average) were 25% off, and 100% had the right sign. So rev-vdW-DF2 missed our pass mark (0.2 eV and 25%, with differences under 50% off and 85% right in sign). Trends between faces are barely tested. No measured case had a halogen, a precursor or a large ligand, or was on Mo or a compound. In all 26 whole reactions that were checked against tabulated enthalpies (of metal halides, carbonyls and RuO₄), all four methods put the way from the gaseous precursor to the film too far uphill, by a mean 1.6 to 1.9 eV a molecule (47% to 57% of the mean size). Their spread doesn't show this error, and how it's shared among the steps is unknown."], "members": [{"member": "Cu(111)", "rev-vdW-DF2": -0.47, "r²SCAN+rVV10": -0.74, "optB88-vdW": -0.4, "RPBE": -0.17}, {"member": "η₂-CuAl(001)", "rev-vdW-DF2": -0.71, "r²SCAN+rVV10": -0.54, "optB88-vdW": -0.68, "RPBE": -1.02}, {"member": "θ-CuAl₂(001)", "note": "Cu(dmap)2* is 0.27 eV higher in rev-vdW-DF2 in the lowest pose found with no bond past the usual limit.", "rev-vdW-DF2": -0.98, "r²SCAN+rVV10": -1.18, "optB88-vdW": -0.94, "RPBE": -1.08}, {"member": "θ-CuAl₂(101)", "rev-vdW-DF2": -1.47, "r²SCAN+rVV10": -1.61, "optB88-vdW": -1.38, "RPBE": -1.08}], "agreement": {"margin": 0.05, "all methods but RPBE": {"on_each_member's_sign": {"agree": 4, "disagree": 0}, "on_each_pair's_order": {"agree": 5, "disagree": 1}}, "all methods": {"on_each_member's_sign": {"agree": 4, "disagree": 0}, "on_each_pair's_order": {"agree": 4, "disagree": 1, "too_close_to_tell": 1}}, "r²SCAN+rVV10 against rev-vdW-DF2": {"on_each_member's_sign": {"agree": 4, "disagree": 0}, "on_each_pair's_order": {"agree": 5, "disagree": 1}, "mean_difference": -0.11, "mean_absolute_difference_as_percent_of_the_mean_size": 21.5, "mean_absolute_difference_in_changes_between_members_as_percent_of_their_mean_size": 42.2}, "optB88-vdW against rev-vdW-DF2": {"on_each_member's_sign": {"agree": 4, "disagree": 0}, "on_each_pair's_order": {"agree": 6, "disagree": 0}, "mean_difference": 0.0575, "mean_absolute_difference_as_percent_of_the_mean_size": 6.3, "mean_absolute_difference_in_changes_between_members_as_percent_of_their_mean_size": 6.4}, "RPBE against rev-vdW-DF2": {"on_each_member's_sign": {"agree": 4, "disagree": 0}, "on_each_pair's_order": {"agree": 5, "disagree": 0, "too_close_to_tell": 1}, "mean_difference": 0.07, "mean_absolute_difference_as_percent_of_the_mean_size": 30.3, "mean_absolute_difference_in_changes_between_members_as_percent_of_their_mean_size": 76.5}}}, {"quantity": "the barrier, as the rise from the reactants to the highest of them, the top and the products, in eV", "methods_and_checks": ["Plane-wave PAW DFT. rev-vdW-DF2 made the structures and vibrations, from starts that learned potentials proposed, and r²SCAN+rVV10, optB88-vdW and RPBE are single points on those structures. optB88-vdW is close kin to rev-vdW-DF2, so their agreement shows little, and RPBE has no dispersion, so it binds large fragments too weakly. A star marks what is adsorbed. Each fragment is alone in its cell on a clean face, where a film that grows is crowded and rough. Energies are electronic, with no zero-point energy unless they say so. Against 15 barriers of small molecules on Ru, Rh, Ir and NiAl, derived from measurements (three are those of functionals that match molecular beams, one of them RPBE), the mean absolute error was 0.41 eV (46% of the mean size) in rev-vdW-DF2, 0.50 (55%) in r²SCAN+rVV10, 0.35 (39%) in optB88-vdW and 0.16 (18%) in RPBE. On average rev-vdW-DF2 put the 7 from the gas 0.56 eV (77%) too low, the 5 splittings on the surface 0.29 eV (31%) too low and the 3 recombinations 0.28 eV (22%) too high. In rev-vdW-DF2, 29 differences between them of over 0.2 eV (0.87 on average) were 58% off, and 86% had the right sign. So rev-vdW-DF2 missed our pass mark (0.2 eV and 25%, with differences under 50% off and 85% right in sign). RPBE met it. Trends between faces are barely tested. No measured case had a halogen, a precursor or a large ligand, or was on Mo or a silicide. In all 26 whole reactions that were checked against tabulated enthalpies (of metal halides, carbonyls and RuO₄), all four methods put the way from the gaseous precursor to the film too far uphill, by a mean 1.6 to 1.9 eV a molecule (47% to 57% of the mean size). Their spread doesn't show this error, and how it's shared among the steps is unknown."], "members": [{"member": "Cu(111)", "note": "On a rigid slab the saddle has no imaginary mode, so its lowest one is left out of the rates.", "rev-vdW-DF2": 0.26, "r²SCAN+rVV10": 0.14, "optB88-vdW": 0.27, "RPBE": 0.59}, {"member": "η₂-CuAl(001)", "note": "On a rigid slab the saddle has no imaginary mode, so its lowest one is left out of the rates. On PET-MAD the molecule broke as it landed in 12 of 112 tries, so it probably also has a faster way to split than this one.", "rev-vdW-DF2": 0.6, "r²SCAN+rVV10": 0.76, "optB88-vdW": 0.6, "RPBE": 0.03}, {"member": "θ-CuAl₂(001)", "note": "The Cu–O distance is already 2.28 Å in the minimum before this saddle, as such a bond is stretched in the reactant too. Cu(dmap)2* is 0.27 eV higher in rev-vdW-DF2 in the lowest pose found with no bond past the usual limit.", "rev-vdW-DF2": 0.18, "r²SCAN+rVV10": 0.24, "optB88-vdW": 0.15, "RPBE": 0.06}, {"member": "θ-CuAl₂(101)", "note": "On PET-MAD the molecule broke as it landed in 27 of 112 tries, so it probably also has a faster way to split than this one.", "rev-vdW-DF2": 0.22, "r²SCAN+rVV10": 0.17, "optB88-vdW": 0.21, "RPBE": 0.31}], "agreement": {"margin": 0.05, "all methods but RPBE": {"on_each_member's_sign": {"agree": 4, "disagree": 0}, "on_each_pair's_order": {"agree": 3, "disagree": 2, "too_close_to_tell": 1}}, "all methods": {"on_each_member's_sign": {"agree": 3, "disagree": 0, "too_close_to_tell": 1}, "on_each_pair's_order": {"agree": 0, "disagree": 4, "too_close_to_tell": 2}}, "r²SCAN+rVV10 against rev-vdW-DF2": {"on_each_member's_sign": {"agree": 4, "disagree": 0}, "on_each_pair's_order": {"agree": 3, "disagree": 1, "too_close_to_tell": 2}, "mean_difference": 0.0125, "mean_absolute_difference_as_percent_of_the_mean_size": 31.0, "mean_absolute_difference_in_changes_between_members_as_percent_of_their_mean_size": 73.1}, "optB88-vdW against rev-vdW-DF2": {"on_each_member's_sign": {"agree": 4, "disagree": 0}, "on_each_pair's_order": {"agree": 4, "disagree": 0, "too_close_to_tell": 2}, "mean_difference": -0.0075, "mean_absolute_difference_as_percent_of_the_mean_size": 4.0, "mean_absolute_difference_in_changes_between_members_as_percent_of_their_mean_size": 10.0}, "RPBE against rev-vdW-DF2": {"on_each_member's_sign": {"agree": 3, "disagree": 0, "too_close_to_tell": 1}, "on_each_pair's_order": {"agree": 1, "disagree": 2, "too_close_to_tell": 3}, "mean_difference": -0.0675, "mean_absolute_difference_as_percent_of_the_mean_size": 88.1, "mean_absolute_difference_in_changes_between_members_as_percent_of_their_mean_size": 223.8}}}]}